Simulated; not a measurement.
{"formula": "CsAlP2Se4S3", "space_group": "C2", "property": "relaxed structure and formation energy", "method": {"name": "r²SCAN+rVV10", "program": "dft"}, "notes": ["A learned potential took the relaxation's first steps, and DFT finished it. No distortion of lower symmetry was looked for, except any that an order of spins or orbitals brings, so the crystal may be unstable against one.", "The hull is built from a list of measured and predicted phases of these elements, in the same method. Most of those were relaxed by a learned potential and then loosely by DFT, which in a few left the potential's cell as it was.", "A label such as Se1 counts that element's sites, in the structure's order.", "Our list of phases has no other structure of this formula, so none was compared.", "The gap in r²SCAN+rVV10 is typically 20 to 30% too narrow, by our tests."], "structure": {"cell": {"a": 8.774, "b": 9.972, "c": 6.819, "beta": 97.59}, "sites": [["Cs", "2a", 0, 0, 0], ["Al", "2b", 0, 0.5452, 0.5], ["P", "4c", 0.1984, 0.1932, 0.5709], ["Se", "4c", 0.1393, 0.3689, 0.735], ["Se", "4c", 0.1833, 0.7199, 0.6877], ["S", "2b", 0, 0.067, 0.5], ["S", "4c", 0.1645, 0.5687, 0.2471]], "relaxed_in": "r²SCAN+rVV10", "before_relaxation": {"source": "a calculated one from the Open Quantum Materials Database", "space_group": "C2", "cell": {"a": 8.857, "b": 10.161, "c": 7.108, "beta": 96.56}, "sites": [["Cs", "2a", 0, 0, 0], ["Al", "2b", 0, 0.5442, 0.5], ["P", "4c", 0.1982, 0.1934, 0.5679], ["Se", "4c", 0.1407, 0.3711, 0.7235], ["Se", "4c", 0.1778, 0.7159, 0.6821], ["S", "2b", 0, 0.0706, 0.5], ["S", "4c", 0.1702, 0.569, 0.2564]]}}, "values": {"formation_energy_eV_per_atom": -0.656, "energy_above_hull_meV_per_atom": 5, "cohesive_energy_eV_per_atom": 3.53, "band_gap_eV": 2.34, "gap_is_direct": true, "least_direct_gap_eV": 2.34, "density_g_per_cm3": 3.56, "volume_Å3_per_atom": 26.88, "magnetic_order": "none", "dimensions_of_bonding": 3, "is_polar": true, "nearest_neighbours_Å": {"P–S": 2.03, "P–Se": 2.18, "Al–S": 2.4, "Cs–S": 3.47}, "neighbours": {"Cs": "4 S (2 at 3.47 and 2 at 3.64 Å) and 8 Se at 3.67 to 4.34 Å [distorted CsS₄Se₈ icosahedron]", "Al": "2 S at 2.40 Å and 4 Se (2 at 2.58 and 2 at 2.59 Å) [AlS₂Se₄ octahedron, angles 84 to 103°]", "P": "2 S at 2.03 and 2.15 Å and 2 Se at 2.18 Å", "Se1": "1 P at 2.18 Å, 1 Al at 2.58 Å (P–Se–Al 111°) and 2 Cs at 3.67 and 4.34 Å", "Se2": "1 P at 2.18 Å, 1 Al at 2.59 Å (P–Se–Al 81°) and 2 Cs at 3.94 and 3.98 Å", "S1": "2 P at 2.15 Å (108° apart) and 2 Cs at 3.47 Å", "S2": "1 P at 2.03 Å, 1 Al at 2.40 Å (P–S–Al 89°) and 1 Cs at 3.64 Å"}, "shortest_distances_of_other_pairs_Å": {"Cs–P": 4.08}, "lowest_mixture_of_other_formulas": [{"formula": "CsAlP2Se7", "space_group": "C2", "share_of_atoms": 0.571, "formation_energy_eV_per_atom": -0.568, "structure_is_from": "OQMD"}, {"formula": "CsAlP2S7", "space_group": "C2", "share_of_atoms": 0.429, "formation_energy_eV_per_atom": -0.786, "structure_is_from": "OQMD"}], "energy_above_that_mixture_meV_per_atom": 5}, "notes_on_the_results": {"notes": ["Through its 4 Se and 2 S, Al shares edges with 2 P, and corners with 2 P. Through its 2 Se and 2 S, P shares an edge with 1 Al, and corners with 1 Al and 1 P (P–S–P 108°). That count leaves out Cs.", "The formation energy is relative to bcc Cs, fcc Al, black P (measured enthalpies usually start from red P or else from white P, which lies higher), trigonal Se and orthorhombic S₈.", "No moments survive from a start with parallel spins.", "The band gap is direct, at Γ."], "on_the_method": {"known_error": "On compounds with a large volume per atom in our tests, it missed measured formation enthalpies by 0.06 eV per atom and volumes by 1.7% on average. Its competing phases and elements may have used any of our builds. Put on one zero, their energies agreed within 0.13 meV per atom in nine of ten, but about one magnetic run in fifty ended in another state."}}, "run_times": {"relaxation_and_ground_state": ["The learned potential PET-MAD, first guess at the structure, which DFT may not use (11 atoms): 14 s on 4 vCPUs (Intel Xeon).", "r²SCAN+rVV10 single point (11 atoms, 36 k-points, spin-polarised): 37 s on 4 vCPUs (Intel Xeon).", "r²SCAN+rVV10 single point (11 atoms, 144 k-points): 19 s on 16 vCPUs (Intel Xeon).", "r²SCAN+rVV10 relaxation (11 atoms, 36 k-points, 9 steps): 16 s on 16 vCPUs (Intel Xeon).", "r²SCAN+rVV10 single point with band energies (11 atoms, 36 k-points, bands at 84 k-points): 6 s on 16 vCPUs (AMD EPYC).", "r²SCAN+rVV10 single point with band energies (11 atoms, 36 k-points, bands at 20 k-points): 18 s on 4 vCPUs (Intel Xeon).", "Together these used 16 vCPU-minutes."]}}